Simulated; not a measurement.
{"title": "On bare bixbyite Y₂O₃(111), BF₃ hands one F to one Y atom, while the rest of it bonds to an O atom", "sort": "barrier of a ligand's transfer to an oxide", "process": "A model of a step in thermal atomic layer etching. Materials and reagents are varied systematically, so this pair needn't be a known or workable etch.", "equation": "O* + BF₃ → O–BF₂* + F*", "notation": "A star marks what is bound to the surface. Each gas is the one written molecule, though some would condense or form dimers, as those of Al and Ga do strongly.", "surface": "bare bixbyite Y₂O₃(111). The reacting atom is one of the top Y atoms, chosen for its low coordination. It starts with 5 O as neighbours. Only paths that hand the ligand to that atom were searched.", "series": [{"series": "On oxides, BF₃ hands one F to a metal atom, while the rest of it bonds to an O atom", "what_changes": "the surface", "here": "bare bixbyite Y₂O₃(111)"}, {"series": "On the (111) face of a bixbyite oxide, BF₃ hands one F to a metal atom, while the rest of it bonds to an O atom", "what_changes": "the compound", "here": "Y₂O₃"}, {"series": "On bare bixbyite Y₂O₃(111), a reagent hands one F to one Y atom, while the rest of it bonds to an O atom", "what_changes": "the reagent", "here": "BF₃"}], "method": {"slab": "The slab was cut from the bulk crystal, with 3 trilayers, of which the lowest is held. Its back is bare and relaxed. For this record DFT relaxed all but the 40 held atoms of the slab's 120 (Y₄₈O₇₂), in a periodic cell of 14.97 by 14.97 Å at 120° (1.94 nm²) that is 22.5 Å high.", "dft": "Plane-wave PAW DFT, with a cutoff of 570 eV (around which the plane waves fade out), the Γ point alone, Gaussian smearing of 0.02 eV and a dipole correction. Each gas is one molecule in a box, at the same cutoff. Structures were converged on r²SCAN+rVV10's own forces, to 0.03 eV/Å unless a doubt says otherwise, by our optimiser, in which a learned potential only chooses the next point. Each energy is then a single point with a search for lower electronic states, magnetic ones included. The values in HSE06-D3(BJ), rev-vdW-DF2, RPBE and ωB97M-V are such single points on r²SCAN+rVV10's structures, and not those methods' own minima or saddles. RPBE has no dispersion term, so can put a state that dispersion binds, as it does a large adsorbed molecule, far too high.", "search": "Paths were searched with the potential PET-MAD (PET-MAD-S 1.6, learned from r²SCAN without spin), with D3(BJ) added. From 24 choices of reacting atoms it relaxed 208 poses with the bonds half made, tried to climb from 25 of them to saddles, and drove the bonds from 20 other starts, and found 29 paths, repeats included. The choices were of these sorts: B goes to a bridging O of the same Y atom; B goes to a bridging O that isn't bonded to that Y atom. 3 of the lowest paths were then tried in DFT. The record gives one that runs downhill from the gas if there is one, and otherwise the lowest, preferring those without side reactions. Each saddle has a negative curvature in DFT, and was followed down on both sides. A lower path, or another reaction altogether, may exist. The chosen path began with the reagent's centre already on the anion, so DFT also sought the way there, by drawing that bond apart.", "zero_point_terms": "They are harmonic, from the vibrations of 12 atoms at and around the reacting bonds, with all the others held.", "warnings": "The optimiser's points go through the program's interface for dynamics, which can warn of a trajectory's energy whenever the search jumps to an unrelated structure. A real change of electronic state at a given structure shows against its single point, and is then listed as a doubt."}, "known_errors": ["This sort of step hasn't been checked against measurements on surfaces.", "A search with twice the effort and another seed led DFT to a highest saddle or a product over 0.1 eV lower in 8 of 28 repeated cases (by up to 1.19 eV), and to another sort of outcome in 3. On bare oxides alone, it found a lower one in 4 of 7. A finer k-mesh changed 14 cases' energies by 0.003 eV on average (0.4% of their mean size), and by at most 0.01.", "Molecules and crystals passed our check of the changes between like cases, against measured or tabulated enthalpies, which include the vibrations that these energies lack. r²SCAN+rVV10's mean errors, with their shares of the enthalpies' mean size, were 0.17 eV (5%) for 19 sublimations of halides, 0.10 eV (9%) for 13 gaseous dimers and adducts, 0.31 eV (33%) for 9 gas reactions that each exchange two to four F for Cl (half of it from InF₃ alone) and 0.33 eV (35%) for 4 reactions that form gaseous acetylacetonates. In the first two groups its values mostly lie above the enthalpies. On r²SCAN+rVV10's structures the four shares were 4, 8, 50 and 52% in HSE06-D3(BJ); 11, 10, 39 and 46% in rev-vdW-DF2; 43, 42, 41 and 53% in RPBE; 4, 5, 35 and 24% in ωB97M-V.", "Energies are electronic ones, extrapolated to no smearing, with no zero-point, thermal or entropy terms and no spin–orbit coupling. They hold for this slab and coverage, and the slab's size wasn't varied for this case.", "Products in which the halogen has also taken the site of one of the surface's O weren't sought, so the series leave out the few that turned up. "], "reacting_bonds": {"site_and_mechanism": "B goes to a bridging O of the same Y atom", "bonds_to_form": ["F122–Y106", "B121–O115"], "bonds_to_break": ["B121–F122"], "bonds_free_to_break_or_stay": ["O115–Y106"]}, "outcome": "One saddle was found on the path.", "values": [{"quantity": "barrier", "definition": "The energy of the saddle less that of the adsorbed complex. The path itself starts 0.13 eV above the latter, and no barrier between those two was calculated.", "eV": {"r²SCAN+rVV10": 0.47, "HSE06-D3(BJ)": 0.54, "rev-vdW-DF2": 0.43, "RPBE": 0.39, "ωB97M-V": 0.48}, "agreement": "The slab's 4 methods with dispersion span 0.11 eV, or 23% of r²SCAN+rVV10's value.", "zero_point_term_to_add_eV": {"r²SCAN+rVV10": -0.01}}, {"quantity": "saddle's energy from the gas", "definition": "The energy of the saddle less that of the reactants apart. It's negative where the saddle lies below the gas's level.", "eV": {"r²SCAN+rVV10": -2.47, "HSE06-D3(BJ)": -2.38, "rev-vdW-DF2": -2.19, "RPBE": -1.6, "ωB97M-V": -2.49}, "agreement": "The slab's 4 methods with dispersion agree on the sign, and span 0.30 eV, or 12% of r²SCAN+rVV10's value. RPBE, without dispersion, has the same sign as r²SCAN+rVV10.", "zero_point_term_to_add_eV": {"r²SCAN+rVV10": 0.01}}, {"quantity": "reverse barrier", "definition": "The energy of the saddle less that of the path's end.", "eV": {"r²SCAN+rVV10": 0.48, "HSE06-D3(BJ)": 0.45, "rev-vdW-DF2": 0.49, "RPBE": 0.58, "ωB97M-V": 0.52}, "agreement": "The slab's 4 methods with dispersion span 0.07 eV, or 15% of r²SCAN+rVV10's value.", "zero_point_term_to_add_eV": {"r²SCAN+rVV10": 0.0}}, {"quantity": "adsorption energy", "definition": "The energy of the adsorbed complex less that of the reactants apart. It's negative where the gas binds. That state is a chemically bound adduct, with B121–O112 formed. Only places near the reacting sites were searched.", "eV": {"r²SCAN+rVV10": -2.94, "HSE06-D3(BJ)": -2.93, "rev-vdW-DF2": -2.62, "RPBE": -1.99, "ωB97M-V": -2.97}, "agreement": "The slab's 4 methods with dispersion agree on the sign, and span 0.35 eV, or 12% of r²SCAN+rVV10's value. RPBE, without dispersion, has the same sign as r²SCAN+rVV10.", "zero_point_term_to_add_eV": {"r²SCAN+rVV10": 0.03}}, {"quantity": "reaction energy", "definition": "The energy of the path's end less that of the reactants apart. It's negative where the step releases energy. The product is the minimum in which this path ends, and may not be the lowest.", "eV": {"r²SCAN+rVV10": -2.95, "HSE06-D3(BJ)": -2.83, "rev-vdW-DF2": -2.69, "RPBE": -2.17, "ωB97M-V": -3.01}, "agreement": "The slab's 4 methods with dispersion agree on the sign, and span 0.32 eV, or 11% of r²SCAN+rVV10's value. RPBE, without dispersion, has the same sign as r²SCAN+rVV10.", "zero_point_term_to_add_eV": {"r²SCAN+rVV10": 0.01}}], "rate_constants": {"about": "log₁₀ of rates in s⁻¹ over one saddle at one site, by harmonic transition-state theory. Each takes its method's energies, and r²SCAN+rVV10's quantum vibrations of the atoms that the zero-point terms cover, with those under 50 cm⁻¹ raised to that. The spread is that of the methods with dispersion. It isn't the whole error, since tunnelling, other paths, anharmonic motion and the other atoms' entropy are left out. None is given where a barrier is too low for the theory, or from a molecule that the method binds by under 3kT. They haven't been checked against measurements, and aren't rates of growth or etching.", "tables": [{"of": "From the adsorbed complex over the saddle. The molecule can desorb instead, so this doesn't rank gases by how readily they react.", "rates": [{"celsius": 150, "log10_per_second": {"r²SCAN+rVV10": 8.0, "HSE06-D3(BJ)": 7.1, "rev-vdW-DF2": 8.5, "RPBE": 8.9, "ωB97M-V": 7.9}, "spread_in_decades": 1.4}, {"celsius": 250, "log10_per_second": {"r²SCAN+rVV10": 9.1, "HSE06-D3(BJ)": 8.4, "rev-vdW-DF2": 9.5, "RPBE": 9.8, "ωB97M-V": 9.0}, "spread_in_decades": 1.1}, {"celsius": 350, "log10_per_second": {"r²SCAN+rVV10": 9.9, "HSE06-D3(BJ)": 9.3, "rev-vdW-DF2": 10.2, "RPBE": 10.5, "ωB97M-V": 9.8}, "spread_in_decades": 0.9}]}, {"of": "Backwards from the path's end over the saddle.", "rates": [{"celsius": 150, "log10_per_second": {"r²SCAN+rVV10": 6.2, "HSE06-D3(BJ)": 6.6, "rev-vdW-DF2": 6.1, "RPBE": 5.1, "ωB97M-V": 5.7}, "spread_in_decades": 0.9}, {"celsius": 250, "log10_per_second": {"r²SCAN+rVV10": 7.3, "HSE06-D3(BJ)": 7.6, "rev-vdW-DF2": 7.2, "RPBE": 6.4, "ωB97M-V": 6.9}, "spread_in_decades": 0.7}, {"celsius": 350, "log10_per_second": {"r²SCAN+rVV10": 8.0, "HSE06-D3(BJ)": 8.3, "rev-vdW-DF2": 7.9, "RPBE": 7.3, "ωB97M-V": 7.7}, "spread_in_decades": 0.6}]}]}, "notes": ["The ligand lands beside the reacting atom, on Y103, Y99 and Y97, and not Y106.", "A separate search over sites and conformers found no product of this equation alone that lies more than 0.05 eV below this path's.", "The bond B121–O115 is already made at the path's start, so the reagent is chemically bound there. Any barrier on the way into that adduct is unknown."], "states": {"about": "All of these are r²SCAN+rVV10's, unless a key names another method. An atom's number is its place in the cell, and a bonded neighbour is any atom within about 1.3 times the sum of the covalent radii, which at a saddle can be a mere contact. Energies count from the surface before the step, with any arriving gas far away. An imaginary wavenumber is from DFT's curvature along a direction that the optimiser's model gave, so its size is a lower limit. Stiff vibrations are the harmonic ones above 1300 cm⁻¹, of the atoms around the reacting bonds alone. A slab's gap and edges are those of the whole thin slab at its k-points, surface states and underside included, so they aren't the material's own. Where a molecule has no bound empty level, its LUMO is a state of its box. The dipole is the whole cell's, and is positive where its positive end is on top.", "in_order": [{"state": "the surface before the step", "is": "a minimum", "lengths_Å": {"O115–Y106": 2.18}, "bonded_neighbours_Å": {"Y106": "O115 2.18, O80 2.20, O111 2.24, O109 2.24, O88 2.40", "O115": "Y106 2.18, Y103 2.23, Y98 2.23"}, "bader_charges_e": {"Y106": 2.19, "O115": -1.46}, "gap_eV": {"r²SCAN+rVV10": 3.51, "HSE06-D3(BJ)": 4.38}, "band_edges_from_the_vacuum_eV": {"r²SCAN+rVV10": {"highest_filled": -5.7, "lowest_empty": -2.19}, "HSE06-D3(BJ)": {"highest_filled": -6.37, "lowest_empty": -1.99}}, "dipole_e_Å": 0.0}, {"state": "the arriving gas", "is": "a molecule of BF₃", "lengths_Å": {"B121–F122": 1.31}, "stiff_vibrations_per_cm": [1461, 1462], "bonded_neighbours_Å": {"B121": "F123 1.31, F122 1.31, F124 1.31", "F122": "B121 1.31"}, "bader_charges_e": {"B121": 2.51, "F122": -0.83}, "homo_lumo_gap_eV": {"r²SCAN+rVV10": 10.21, "HSE06-D3(BJ)": 11.24}}, {"state": "the adsorbed complex", "is": "a minimum off the path, the lowest that was found with the gas whole, which may lie at another site", "energy_eV": -2.94, "lengths_Å": {"B121–F122": 1.47, "B121–O112": 1.42, "F124–Y94": 2.36}, "bonded_neighbours_Å": {"Y94": "O91 2.17, O86 2.21, O69 2.22, O92 2.27, O112 2.37, F124 2.36", "O112": "B121 1.42, Y98 2.30, Y101 2.34, Y94 2.37", "B121": "F123 1.35, F122 1.47, F124 1.48, O112 1.42", "F122": "B121 1.47, Y101 2.38", "F124": "B121 1.48, Y94 2.36"}, "bader_charges_e": {"Y94": 2.21, "O112": -1.59, "B121": 2.5, "F122": -0.86, "F124": -0.86, "sum over the atoms from the gas": -0.08}, "gap_eV": {"r²SCAN+rVV10": 3.57, "HSE06-D3(BJ)": 4.43}, "dipole_e_Å": -0.6, "other_bonds_since_the_reactants": "Y94–F124, Y101–F122 and O112–B121 formed"}, {"state": "the path's start", "is": "a minimum", "energy_eV": -2.81, "lengths_Å": {"F122–Y106": 3.61, "B121–O115": 1.43, "B121–F122": 1.49, "O115–Y106": 2.36}, "other_bonds_since_the_reactants": "Y103–F122 and Y106–F123 formed"}, {"state": "the saddle", "is": "a saddle", "energy_eV": -2.47, "lengths_Å": {"F122–Y106": 3.3, "B121–O115": 1.36, "B121–F122": 2.06, "O115–Y106": 2.43}, "angles_deg": {"B121–F122–Y106": 59, "O115–Y106–F122": 51, "F122–B121–O115": 97, "Y106–O115–B121": 93}, "imaginary_wavenumber_per_cm": 190, "stiff_vibrations_per_cm": [1414], "bonded_neighbours_Å": {"Y106": "O109 2.15, O80 2.21, O111 2.22, O88 2.34, O115 2.43, F123 2.49", "O115": "B121 1.36, Y98 2.42, Y106 2.43, Y103 2.44", "B121": "F124 1.32, F123 1.38, O115 1.36", "F122": "Y103 2.22"}, "bader_charges_e": {"Y106": 2.22, "O115": -1.61, "B121": 2.47, "F122": -0.83, "sum over the atoms from the gas": -0.07}, "gap_eV": {"r²SCAN+rVV10": 3.55, "HSE06-D3(BJ)": 4.42}, "dipole_e_Å": -0.48, "other_bonds_since_the_reactants": "Y103–F122 and Y106–F123 formed"}, {"state": "the path's end", "is": "a minimum", "energy_eV": -2.95, "lengths_Å": {"F122–Y106": 4.19, "B121–O115": 1.33, "B121–F122": 4.38, "O115–Y106": 2.48}, "stiff_vibrations_per_cm": [1490], "bonded_neighbours_Å": {"Y106": "O109 2.13, O80 2.18, O111 2.22, O88 2.27, O115 2.48, F123 2.70", "O115": "B121 1.33, Y98 2.48, Y106 2.48, Y103 2.53", "B121": "F124 1.32, F123 1.36, O115 1.33", "F122": "Y103 2.40, Y99 2.40, Y97 2.70"}, "bader_charges_e": {"Y106": 2.19, "O115": -1.62, "B121": 2.47, "F122": -0.86, "sum over the atoms from the gas": -0.1}, "gap_eV": {"r²SCAN+rVV10": 3.54, "HSE06-D3(BJ)": 4.41}, "dipole_e_Å": -0.23, "other_bonds_since_the_reactants": "Y97–F122, Y99–F122, Y103–F122 and Y106–F123 formed"}]}, "structures": {"about": "Positions in Å of the reacting groups and the atoms that hold them, with the vacuum along +z. The minima and saddles are r²SCAN+rVV10's. The slab is periodic in its plane, so two bonded atoms may be printed a cell apart.", "the path's start": "O80 9.28 3.37 11.06; O88 9.50 0.81 12.43; Y97 9.66 -3.45 12.79; Y98 13.40 3.11 12.98; Y99 7.40 0.06 13.02; Y103 11.55 0.07 13.22; Y106 9.25 3.02 13.26; O109 7.24 2.23 13.50; O111 9.37 5.21 13.54; O115 11.42 2.37 13.94; B121 11.07 2.08 15.29; F122 10.90 0.61 15.39; F123 9.73 2.59 15.53; F124 11.92 2.50 16.25", "the saddle": "O80 9.27 3.41 11.04; O88 9.56 0.88 12.29; Y97 9.67 -3.47 12.79; Y98 13.41 3.09 12.98; Y99 7.52 0.04 13.07; Y103 11.47 0.02 13.26; Y106 9.25 3.01 13.21; O109 7.28 2.23 13.49; O111 9.38 5.20 13.54; O115 11.41 2.31 14.10; B121 10.91 2.08 15.34; F122 10.00 0.28 14.91; F123 9.71 2.70 15.64; F124 11.63 1.69 16.38", "the path's end": "O80 9.25 3.42 11.05; O88 9.59 0.95 12.36; Y97 9.67 -3.33 12.87; Y98 13.43 3.10 12.94; Y99 7.58 -0.07 13.12; Y103 11.43 -0.02 13.29; Y106 9.21 3.02 13.20; O109 7.28 2.19 13.56; O111 9.38 5.20 13.57; O115 11.40 2.36 14.16; B121 11.22 2.83 15.39; F122 9.47 -1.02 14.25; F123 9.94 3.07 15.80; F124 12.16 3.08 16.28"}, "doubts": ["Some of these results are doubtful; see the notes after them."], "notes_on_the_results": {"doubts": ["The scan of the way into the adduct rose to about the highest given state's energy or above, and the way in from beyond its end wasn't calculated. So a higher saddle further out isn't ruled out."]}, "run_times": ["search for a molecule's low forms with the learned potential OrbMol-v2 (4 atoms): 14 s on 8 vCPUs (AMD EPYC).", "search for the step's paths with the learned potential PET-MAD and D3(BJ) (124 atoms): 4,461 s on 16 vCPUs (Intel Xeon).", "r²SCAN+rVV10 relaxation, with the learned potential PET-MAD choosing the steps, 9 runs (120 to 124 atoms): 76 to 196 s each on 16 vCPUs (AMD EPYC, Intel Xeon).", "r²SCAN+rVV10 single point, with a search for lower electronic states, 12 runs (120 to 124 atoms): 118 to 480 s each on 16 vCPUs (AMD EPYC, Intel Xeon).", "r²SCAN+rVV10 relaxation of a molecule in the DFT code, with the learned potential PET-MAD choosing the steps (4 atoms): 31 s on 8 vCPUs (AMD EPYC).", "r²SCAN+rVV10 single point of a molecule in the DFT code, with a search for lower electronic states (4 atoms): 25 s on 8 vCPUs (AMD EPYC).", "r²SCAN+rVV10 search for saddles and their ends in the DFT code, with the learned potential PET-MAD choosing the steps, 2 runs (124 atoms): 1,062 to 1,509 s each on 16 vCPUs (Intel Xeon).", "search for the lowest product with the learned potential PET-MAD and D3(BJ) (124 atoms): 452 s on 16 vCPUs (Intel Xeon).", "rev-vdW-DF2 single point of a molecule in the DFT code, with a search for lower electronic states (4 atoms): 20 s on 8 vCPUs (AMD EPYC).", "RPBE single point of a molecule in the DFT code, with a search for lower electronic states (4 atoms): 12 s on 8 vCPUs (AMD EPYC).", "HSE06-D3(BJ) single point of a molecule in the DFT code, with a search for lower electronic states (4 atoms): 18 s on 8 vCPUs (AMD EPYC).", "ωB97M-V single point of a molecule in the DFT code, with a search for lower electronic states (4 atoms): 55 s on 8 vCPUs (AMD EPYC).", "rev-vdW-DF2 single point, with a search for lower electronic states (120 atoms): 80 s on 16 vCPUs (Intel Xeon 6975P-C).", "RPBE single point, with a search for lower electronic states (120 atoms): 68 s on 16 vCPUs (Intel Xeon).", "HSE06-D3(BJ) single point, with a search for lower electronic states (120 atoms): 21 s on one H100.", "ωB97M-V single point, with a search for lower electronic states (120 atoms): 45 s on one H100.", "rev-vdW-DF2 single points on 3 structures in the DFT code, with a search for lower electronic states (124 atoms): 424 s on 16 vCPUs (Intel Xeon).", "RPBE single points on 3 structures in the DFT code, with a search for lower electronic states (124 atoms): 310 s on 16 vCPUs (Intel Xeon).", "HSE06-D3(BJ) single points on 3 structures in the DFT code, with a search for lower electronic states (124 atoms): 67 s on one H100.", "ωB97M-V single points on 3 structures in the DFT code, with a search for lower electronic states (124 atoms): 144 s on one H100.", "r²SCAN+rVV10 force constants by finite differences in the DFT code, 4 runs (120 to 124 atoms): 1,548 to 3,277 s each on 16 vCPUs (Intel Xeon).", "r²SCAN+rVV10 force constants by finite differences in the DFT code (4 atoms): 104 s on 8 vCPUs (AMD EPYC)."]}